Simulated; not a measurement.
{"formula": "C6H14N8O2", "space_group": "C2/c", "property": "band gap", "method": {"name": "HSE06, without phonons or spin–orbit coupling, but for the values that name the coupling", "program": "dft", "known_error": "In our tests on crystals of molecules or rare-gas atoms, HSE06's gap was 2 to 4.6 eV narrower than our G₀W₀'s and 3.8 narrower than one measured band gap, though 0.3 above one edge of absorption."}, "notes": ["HSE06's band edges were sought on its k-mesh, at points where the ground state's bands lie at or near their edges, and where its own levels pointed to a narrower gap. So a place that symmetry doesn't fix is usually taken from those bands, and is only rough.", "Coordinates of k are in the reciprocal axes of the conventional cell."], "values": {"band_gap_eV": 6.51, "gap_type": "indirect", "valence_top_at": "Γ", "conduction_bottom_at": "near k = (0.54, 0, −0.56)", "least_direct_gap_eV": 6.58, "least_direct_gap_at": "near k = (0.47, 0, −0.33)", "band_gap_with_spin_orbit_eV": 6.51}, "structure": {"cell": {"a": 6.575, "b": 11.485, "c": 13.957, "beta": 101.18}, "sites": [["C", "8f", 0.2128, 0.1604, 0.3806], ["C", "8f", 0.2226, 0.0352, 0.3575], ["C", "8f", 0.2526, 0.3152, 0.5101], ["H", "8f", 0.0616, 0.1948, 0.3446], ["H", "8f", 0.1063, 0.355, 0.4742], ["H", "8f", 0.1247, 0.1438, 0.5211], ["H", "8f", 0.1726, 0.2936, 0.6523], ["H", "8f", 0.2109, 0.3089, 0.8859], ["H", "8f", 0.235, 0.4641, 0.7934], ["H", "8f", 0.2546, 0.0807, 0.0453], ["O", "8f", 0.1999, 0.3941, 0.8864], ["N", "8f", 0.2082, 0.0543, 0.9157], ["N", "8f", 0.2249, 0.1509, 0.8627], ["N", "8f", 0.2469, 0.0081, 0.7712], ["N", "8f", 0.2482, 0.1242, 0.7757]], "relaxed_in": "r²SCAN+rVV10", "starting_structure": "a measured one from the Crystallography Open Database"}, "ground_state": {"method": "r²SCAN+rVV10", "program": "dft", "energy_above_hull_meV_per_atom": 208, "band_gap_eV": 5.39, "magnetic_order": "none"}, "notes_on_the_results": {"notes": ["Spin–orbit coupling doesn't change the gap in r²SCAN on this structure, and so is taken not to change HSE06's.", "The remaining notes are on the crystal's structure and ground state.", "Its volume ends 8% smaller than in the measured structure from which it began. The calculation leaves out thermal and zero-point expansion."]}, "run_times": {"this_property": ["HSE06 single point with band energies (60 atoms, 12 k-points, bands at 7 k-points): 25 s on 16 vCPUs (AMD EPYC).", "r²SCAN single point, 2 runs (60 atoms): 6 s (24 k-points) and 9 s (80 k-points) on 16 vCPUs (AMD EPYC).", "r²SCAN single point with band energies, 2 runs (60 atoms, 24 k-points): 14 s (bands at 33 k-points) and 24 s (bands at 68 k-points) on 16 vCPUs (AMD EPYC).", "r²SCAN+SOC single point with band energies (60 atoms, 24 k-points, with a search for the band edges over many further k-points): 22 s on 16 vCPUs (AMD EPYC).", "Together these used 27 vCPU-minutes.", "Of these, the runs added for a study of the band edges with spin–orbit coupling (methods run: r²SCAN, r²SCAN+SOC) used 20 vCPU-minutes.", "A calculation may also rest on runs that weren't added for it."]}}